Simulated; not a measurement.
{"formula": "MgZrPd2Al2", "space_group": "P-3m1", "property": "optical response and colour of a metal", "method": {"name": "r²SCAN", "program": "dft", "known_error": "In our tests on 21 metals, its reflectance near 633 nm missed the measured one by 4 percentage points in the median, but by 19 to 28 in copper, TiN and AuAl₂, and in an earlier test by 38 in VN."}, "notes": ["The spectrum is that of independent particles, without local fields or spin–orbit coupling. The free electrons' damping isn't calculated, but taken as 0.1 eV. The transitions between bands are smeared by 0.1 eV, and their lifetimes, which would smooth peaks and dips, are left out.", "A reflectance is a flat surface's at normal incidence, and the colour is that of its mirror reflection in daylight. They and ε are means over polarisations. The film is free-standing and has that mean ε, and the sunlight is AM1.5G. The sphere is far smaller than the wavelength, and a value for a range is a mean over photon energy. The dip is the lowest clear local minimum from 390 to 750 nm, and its place is only rough.", "The lowest plasmon is taken as the first energy at which ε₁ rises through zero with an ε₂ under 2, or under 5 if that zero is sharp. The strongest peak of energy loss can lie far higher. Over 8 eV ε₁ often grazes zero, so the plasmon can be many eV wide, and another zero could have counted. Its energy hasn't been tested against measurement."], "structure": {"cell": {"a": 4.402, "c": 6.035}, "sites": [["Mg", "1a", 0, 0, 0], ["Zr", "1b", 0, 0, 0.5], ["Pd", "2d", "1/3", "2/3", 0.2425], ["Al", "2d", "1/3", "2/3", 0.7698]], "relaxed_in": "r²SCAN", "starting_structure": "a calculated one from the Alexandria database"}, "values": {"unscreened_plasma_energy_of_free_electrons_eV": 5.16, "least_unscreened_plasma_energy_over_polarisations_eV": 4.88, "polarisation_of_plasmon_and_onset": "along c", "lowest_plasmon_eV": 14.35, "interband_onset_eV": null, "reflectance_percent": {"450 nm": 51, "550 nm": 46, "633 nm": 48, "650 nm": 49}, "permittivity_at_633_nm": {"ε1": -1.1, "ε2": 15}, "dip_in_reflectance": {"wavelength_nm": 530, "reflectance_percent": 46}, "interband_ε2": {"0.5 eV": 75, "0.75 eV": 29, "1 eV": 16, "1.25 eV": 16, "1.5 eV": 17, "2 eV": 14, "3 eV": 11, "5 eV": 7.1}, "plasmonic_quality_−ε1/ε2_at_633_nm": 0.07, "colour_CIELAB": {"L*": 74, "a*": 2, "b*": -4, "C*": 4}, "sunlight_absorbed_by_an_opaque_piece_percent": 40, "daylight_through_a_10_nm_film_percent": 30, "width_of_hyperbolic_range_eV": 0.0, "absorption_of_a_small_sphere_in_water_um2_per_um3": {"400 to 700 nm": 18, "700 to 1350 nm": 7.9}, "mean_interband_ε2_from_800_to_2500_nm": 25}, "ground_state": {"method": "r²SCAN", "program": "dft", "energy_above_hull_meV_per_atom": 109, "magnetic_order": "none"}, "notes_on_the_results": {"notes": ["The free electrons' plasma energy is 5.16 eV (4.9 across c and 5.7 along c). The plasmon is given for light polarised along c, where the crystal conducts best. That polarisation's ε₁ first rises through zero at 4.15 eV, but with an ε₂ of 4.9 that is too damped to count as a plasmon. With such a loss a zero counts only if its width is under a fifth of its energy, and this one's width is 1.61 eV. The lowest zero that is sharp, or has little loss, is the plasmon at 14.35 eV.", "Up to 8 eV, the mean ε₂ of the transitions between bands has a local peak of 12 at 4.3 eV. For light polarised along c, the ε₂ of the transitions between bands is already over 1 at 0.3 eV, the lowest energy that is looked at, so no onset is given. A clear window, in which it stays under 1 just above the plasmon, is looked for only where the plasmon lies under 5 eV.", "At 633 nm, by axis, ε is −0.04 + 11i across c and −3.2 + 22i along c. Depending on the polarisation, it reflects 44% across c and 58% along c, a contrast of 15 points by the unrounded values.", "Between 0.5 and 5 eV, a small sphere of it in water absorbs with its most prominent peak at 3.92 eV, where its cross-section for each volume is 45 μm² per μm³ and ε is −1.9 + 4.5i for the polarisation that absorbs most. By 5 eV that cross-section has risen further, to 68. The sphere's plasmon needs ε₁ near −3.5 and a small ε₂.", "From 1.97 eV to 4.14 eV, ε₁ is negative for one polarisation and positive for another, and that is the widest of several such stretches. But to count as hyperbolic it has to be larger in size than ε₂ in both, and no such range is 0.05 eV wide. Within that stretch it comes nearest at 2.44 eV, where ε is 3.9 + 11i across c and −8.0 + 22i along c."]}, "run_times": {"this_property": ["r²SCAN single point with independent-particle optics (6 atoms, 700 k-points, 80 bands, k·p interpolation between the k-points): 66 s on 4 vCPUs (Intel Xeon)."]}}